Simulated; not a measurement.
{"material": "amorphous SiO₂/largely crystalline HfO₂ with an oxide layer of Sr, at 10.9×10¹⁴ cations/cm²", "family": "thinner and thicker dipole layers between amorphous silica and largely crystalline hafnia", "design": {"dopant": "Sr", "codopant": null, "share": 50, "cations": 12}, "added_cations_1e14_per_cm2": {"Sr": 10.88}, "method": "Learned potentials made this structure. NEP89 quenched the two films, and PET-MAD relaxed them, and then, with every mass set to 25 u, melted the middle of the stack at 5000 K, held it at 3200 K for 4.5 ps, cooled it to 1400 K in 9 ps and then to 100 K, and relaxed it. r²SCAN at 500 eV (PAW, Γ point, dipole correction) then relaxed it for up to 12 steps, towards 0.12 eV/Å. Atoms tagged 0 stayed where the potentials put them, and those tagged 2 moved as one body. The undoped stacks' and crystalline oxides' values were calculated beforehand in the DFT code, with the same PAW files. A threshold shift is the vacuum step of a blank, which is the same stack with a layer of HfO₂, less this stack's. The blank's layer has as many cations as this one. What HSE06 adds to the blank is taken from a blank with eight. No cell was tested for whether bonds still join the silica to the hafnia.", "check_against_measurements": "At this dose the method failed its check. With La, Al and Y, mean shifts from the blank were 0.37 V off, where predicting no shift gives 0.29, though the three came out in the measured order. From the stack with no layer, which wasn't the check's zero, they were 0.20 V off. The measured values were interpolated or scaled from other doses, and the other elements and quantities are unchecked at this one. Measured with Sr alone, in other stacks: the most negative of five caps of unknown dose (Kirsch et al., Applied Physics Letters, 2008), whose shifts were 0.25 to 0.6 V in size (Sivasubramani et al., VLSI Symposium 2007).", "limits": "There is no silicon channel, gate metal or fixed charge, and the layer was put at the interface by hand. The potentials have no explicit long-range electrostatics. PET-MAD's energies favour large dipoles more than r²SCAN's do, so it probably exaggerates differences between layers. The slab's free faces can set its gap. The melt's height is fixed by an assumed volume for each oxide, which the added thickness mostly repeats.", "note": "This is one small glass. Its step scatters from glass to glass by 0.6 to 1.2 V, depending on the layer, so only the mean of many is a prediction. A state's shares are as the DFT code divides it among the atoms, and another division would give other shares.", "zero_of_the_shifts": "The blank only adds HfO₂ to HfO₂, which should shift nothing, yet its vacuum step lies 0.41 ± 0.05 V from that of the stack with no layer, for an unknown cause. So the zero of these shifts is unsure by about that much, and those from the blank were mostly more negative than the measured ones.", "threshold_shift_of_all_cells_V": {"mean": -1.608, "standard_error": 0.092, "cells": 128, "mean_from_the_stack_with_no_layer": -1.198}, "r2SCAN": {"vacuum_step_hafnia_less_silica_eV": 2.35, "slab_gap_eV": 1.938, "highest_filled_state_shares": {"O": 0.91, "Si": 0.0, "Hf": 0.04, "Sr": 0.05}, "lowest_empty_state_shares": {"O": 0.69, "Si": 0.28, "Hf": 0.0, "Sr": 0.03}, "threshold_shift_V": -3.462, "largest_force_left_eV_per_angstrom": 0.364, "dopants": {"Sr": {"effective_coordination_number": 4.63, "oxygen_bond_angstrom": 2.485, "share_of_its_oxygens_on_Si": 0.51, "share_of_its_oxygens_on_Hf": 0.43}}, "Si_O_Si_bridges": 43, "oxygens_on_one_Si": 10, "O_O_bonds": 0}, "structure_from_the_learned_potentials": {"cell_angstrom": [10.5, 10.5, 31.0], "elements": "O O O Si O Si Si Si O O O O O O Si O Si Si O O O O O O Si O Si O O Si Si Si O Si O O O Si Si O O O O O O O O Si O O O Si O Si O O O O O O Si O Si O Si O Si O Si O Si O O O O O O O Hf O O O O O O Hf Hf Hf O Hf O Hf O O Hf O O O O O O O O O O Hf O O Hf O O O O Hf O Hf Hf O O O O Hf O Hf O O Hf O O O Hf Hf O O Hf Hf Hf Hf O Hf Hf O O Hf Sr Sr Sr Sr O O O Sr Sr O O O O Sr Sr O Sr Sr Sr O O Sr O O", "tags": "101000111111111001111000110001010101111100111011101011100000001001110000112112112122122211111222121211211222112211112222212112211111212222212221111111111111111111111111", "positions_angstrom": [[3.7, 8.511, 10.628], [4.009, 0.845, 6.094], [1.094, 0.757, 12.637], [4.506, 9.771, 6.208], [3.148, 3.468, 6.561], [2.521, 4.906, 7.157], [2.933, 4.875, 10.041], [9.255, 2.881, 9.634], [4.611, 9.994, 12.675], [9.713, 6.036, 11.523], [6.854, 3.124, 13.045], [9.129, 0.758, 11.783], [1.451, 5.298, 10.428], [7.514, 6.617, 13.632], [6.092, 3.844, 14.426], [4.399, 2.02, 8.454], [7.486, 9.611, 6.4], [4.163, 2.155, 10.046], [7.301, 4.21, 15.37], [5.329, 5.187, 13.68], [7.588, 9.331, 12.656], [7.993, 0.663, 6.258], [10.472, 0.589, 6.643], [8.596, 8.468, 5.986], [4.416, 9.934, 11.119], [5.605, 7.327, 11.945], [9.773, 7.464, 6.541], [3.448, 8.718, 5.497], [9.188, 4.302, 8.671], [0.654, 10.039, 13.692], [3.411, 1.947, 7.156], [6.332, 6.112, 12.752], [0.634, 7.739, 5.652], [10.398, 1.792, 12.098], [2.069, 1.305, 7.814], [1.831, 8.913, 14.087], [1.581, 6.576, 12.69], [8.906, 9.623, 11.891], [0.723, 6.473, 11.311], [8.027, 3.16, 10.616], [2.666, 6.396, 6.449], [0.243, 10.16, 9.039], [9.005, 8.829, 10.381], [3.1, 3.323, 10.444], [10.211, 2.929, 13.187], [9.349, 5.873, 6.469], [5.786, 9.852, 10.143], [1.484, 7.263, 14.222], [0.902, 7.823, 10.385], [8.902, 1.745, 8.537], [3.616, 0.75, 10.588], [9.834, 4.478, 7.182], [4.013, 5.814, 10.787], [6.724, 3.466, 11.471], [0.03, 2.504, 10.554], [1.863, 9.152, 7.337], [10.144, 7.732, 8.118], [6.03, 9.548, 5.627], [9.42, 3.087, 6.377], [0.948, 4.583, 7.331], [9.185, 1.55, 6.937], [3.348, 5.159, 8.514], [4.702, 7.249, 10.587], [7.209, 9.273, 7.963], [2.166, 7.961, 6.223], [5.517, 2.636, 10.818], [10.376, 8.665, 9.488], [6.688, 5.113, 11.44], [1.078, 0.036, 7.699], [4.611, 9.432, 7.806], [5.838, 8.989, 8.761], [5.655, 7.423, 9.149], [3.089, 4.238, 21.648], [3.224, 8.971, 20.269], [1.758, 4.302, 25.45], [6.125, 6.075, 19.858], [8.799, 6.064, 19.588], [4.197, 0.793, 25.5], [9.735, 0.865, 20.224], [8.537, 2.438, 19.685], [1.793, 2.556, 23.494], [0.58, 2.418, 19.742], [1.757, 0.802, 25.447], [7.01, 7.797, 25.451], [0.525, 0.833, 21.879], [5.635, 4.296, 23.977], [0.386, 4.299, 23.975], [8.303, 6.045, 25.075], [0.536, 4.227, 21.832], [7.227, 2.594, 21.348], [8.364, 0.797, 21.693], [1.818, 5.843, 21.314], [4.619, 8.01, 17.944], [4.2, 4.295, 25.501], [5.634, 0.794, 23.978], [9.448, 0.798, 25.503], [3.337, 2.679, 19.728], [1.795, 9.547, 23.493], [8.396, 4.319, 21.371], [9.45, 4.297, 25.5], [8.434, 7.97, 21.163], [8.463, 9.937, 19.396], [9.766, 2.55, 23.685], [5.827, 2.515, 19.905], [1.005, 5.333, 19.578], [8.301, 9.545, 25.076], [9.771, 9.55, 23.687], [4.518, 2.545, 23.687], [7.224, 9.592, 21.372], [3.514, 6.243, 20.267], [7.045, 6.048, 23.492], [9.769, 6.048, 23.682], [0.957, 7.731, 21.789], [4.605, 4.36, 20.133], [5.913, 7.813, 21.843], [9.806, 4.19, 19.738], [8.3, 2.547, 25.078], [4.52, 9.544, 23.685], [7.046, 9.542, 23.494], [7.009, 4.299, 25.448], [1.759, 7.796, 25.444], [4.539, 0.913, 20.128], [1.796, 6.044, 23.488], [9.317, 8.011, 19.017], [5.803, 9.636, 19.958], [4.52, 6.045, 23.685], [0.384, 0.801, 23.977], [5.837, 0.827, 21.876], [4.178, 0.507, 18.187], [5.894, 4.297, 21.829], [1.726, 9.606, 21.37], [1.942, 2.59, 21.285], [9.451, 7.795, 25.497], [0.606, 9.871, 19.716], [0.387, 7.796, 23.972], [5.638, 7.794, 23.978], [3.051, 6.044, 25.073], [3.05, 2.546, 25.076], [4.2, 7.794, 25.501], [7.46, 6.144, 21.334], [3.051, 9.544, 25.075], [7.043, 2.545, 23.495], [7.007, 0.796, 25.448], [4.804, 7.738, 19.879], [8.559, 8.463, 15.099], [9.286, 5.023, 13.86], [7.136, 5.433, 17.701], [3.755, 2.689, 17.244], [3.006, 0.807, 21.448], [4.893, 2.889, 14.839], [9.65, 4.205, 17.701], [6.397, 9.758, 17.665], [1.181, 5.663, 17.226], [8.051, 7.85, 17.5], [10.186, 9.063, 12.757], [10.385, 0.054, 14.987], [0.071, 6.857, 14.847], [2.387, 9.224, 18.021], [4.556, 8.347, 14.565], [0.416, 7.819, 17.918], [10.293, 2.368, 16.306], [8.137, 6.395, 9.867], [6.434, 0.646, 13.642], [4.814, 4.521, 18.147], [1.763, 3.51, 15.949], [2.808, 4.206, 14.052], [6.355, 9.597, 15.312], [2.732, 6.61, 14.99]]}, "structure_after_r2SCAN": {"cell_angstrom": [10.5, 10.5, 31.0], "elements": "O O O Si O Si Si Si O O O O O O Si O Si Si O O O O O O Si O Si O O Si Si Si O Si O O O Si Si O O O O O O O O Si O O O Si O Si O O O O O O Si O Si O Si O Si O Si O Si O O O O O O O Hf O O O O O O Hf Hf Hf O Hf O Hf O O Hf O O O O O O O O O O Hf O O Hf O O O O Hf O Hf Hf O O O O Hf O Hf O O Hf O O O Hf Hf O O Hf Hf Hf Hf O Hf Hf O O Hf Sr Sr Sr Sr O O O Sr Sr O O O O Sr Sr O Sr Sr Sr O O Sr O O", "tags": "101000111111111001111000110001010101111100111011101011100000001001110000112112112122122211111222121211211222112211112222212112211111212222212221111111111111111111111111", "positions_angstrom": [[3.691, 8.439, 10.563], [4.009, 0.845, 6.094], [1.06, 0.74, 12.665], [4.506, 9.771, 6.208], [3.148, 3.468, 6.561], [2.521, 4.906, 7.157], [2.945, 4.859, 10.045], [9.264, 2.879, 9.643], [4.454, 9.895, 12.634], [9.677, 6.12, 11.281], [6.734, 3.047, 13.011], [9.111, 0.755, 11.78], [1.448, 5.272, 10.346], [7.47, 6.329, 13.731], [5.679, 3.698, 14.202], [4.399, 2.02, 8.454], [7.486, 9.611, 6.4], [4.147, 2.11, 10.051], [6.636, 3.892, 15.425], [5.153, 5.134, 13.494], [7.545, 9.272, 12.553], [7.993, 0.663, 6.258], [10.472, 0.589, 6.643], [8.596, 8.468, 5.986], [4.333, 9.877, 11.086], [5.725, 7.264, 11.874], [9.773, 7.464, 6.541], [3.448, 8.718, 5.497], [9.188, 4.302, 8.671], [0.674, 9.996, 13.735], [3.411, 1.947, 7.156], [6.318, 5.995, 12.731], [0.634, 7.739, 5.652], [10.375, 1.781, 12.096], [2.069, 1.305, 7.814], [1.751, 8.774, 14.106], [1.577, 6.564, 12.548], [8.895, 9.623, 11.884], [0.706, 6.474, 11.197], [8.027, 3.079, 10.612], [2.666, 6.396, 6.449], [0.243, 10.16, 9.039], [9.027, 8.84, 10.372], [3.108, 3.302, 10.432], [10.233, 2.983, 13.117], [9.349, 5.873, 6.469], [5.737, 9.853, 10.129], [1.38, 7.107, 14.11], [0.984, 7.852, 10.311], [8.902, 1.745, 8.537], [3.548, 0.703, 10.53], [9.834, 4.478, 7.182], [4.032, 5.785, 10.778], [6.716, 3.4, 11.439], [0.048, 2.464, 10.529], [1.863, 9.152, 7.337], [10.144, 7.732, 8.118], [6.03, 9.548, 5.627], [9.42, 3.087, 6.377], [0.948, 4.583, 7.331], [9.185, 1.55, 6.937], [3.348, 5.159, 8.514], [4.729, 7.214, 10.597], [7.209, 9.273, 7.963], [2.166, 7.961, 6.223], [5.535, 2.534, 10.766], [10.386, 8.662, 9.491], [6.665, 5.032, 11.381], [1.078, 0.036, 7.699], [4.611, 9.432, 7.806], [5.838, 8.989, 8.761], [5.655, 7.423, 9.149], [2.495, 4.195, 21.169], [2.671, 8.962, 19.721], [1.153, 4.236, 24.961], [5.506, 6.002, 19.436], [8.187, 5.938, 19.119], [3.592, 0.727, 25.011], [9.149, 0.798, 19.792], [7.984, 2.353, 19.185], [1.188, 2.489, 23.005], [0.031, 2.36, 19.244], [1.152, 0.736, 24.958], [6.405, 7.73, 24.962], [-0.051, 0.771, 21.386], [5.03, 4.23, 23.488], [-0.218, 4.232, 23.486], [7.698, 5.979, 24.586], [-0.061, 4.146, 21.316], [6.609, 2.515, 20.853], [7.765, 0.735, 21.234], [1.23, 5.816, 20.882], [4.153, 7.954, 17.402], [3.595, 4.229, 25.012], [5.03, 0.728, 23.489], [8.843, 0.732, 25.014], [2.761, 2.604, 19.257], [1.19, 9.48, 23.004], [7.798, 4.222, 20.892], [8.846, 4.231, 25.011], [7.868, 7.843, 20.748], [7.962, 9.79, 19.028], [9.161, 2.484, 23.196], [5.252, 2.466, 19.324], [0.358, 5.368, 19.178], [7.696, 9.479, 24.587], [9.166, 9.484, 23.198], [3.913, 2.479, 23.198], [6.668, 9.488, 20.929], [2.891, 6.249, 19.804], [6.44, 5.981, 23.002], [9.164, 5.981, 23.192], [0.364, 7.701, 21.252], [3.966, 4.331, 19.698], [5.318, 7.748, 21.342], [9.237, 4.146, 19.309], [7.695, 2.481, 24.589], [3.915, 9.478, 23.196], [6.441, 9.475, 23.005], [6.405, 4.233, 24.958], [1.154, 7.73, 24.955], [3.952, 0.837, 19.665], [1.191, 5.978, 22.999], [8.838, 7.854, 18.632], [5.249, 9.562, 19.511], [3.915, 5.978, 23.196], [-0.221, 0.734, 23.488], [5.247, 0.791, 21.353], [3.677, 0.423, 17.694], [5.295, 4.206, 21.334], [1.171, 9.561, 20.858], [1.368, 2.526, 20.831], [8.846, 7.729, 25.008], [0.108, 9.919, 19.161], [-0.218, 7.73, 23.483], [5.033, 7.728, 23.489], [2.446, 5.978, 24.584], [2.445, 2.48, 24.587], [3.595, 7.728, 25.012], [6.854, 6.049, 20.901], [2.446, 9.477, 24.586], [6.438, 2.479, 23.006], [6.402, 0.729, 24.958], [4.244, 7.703, 19.377], [8.491, 8.27, 14.999], [9.035, 4.584, 14.7], [6.475, 5.451, 17.356], [3.695, 2.613, 16.778], [2.434, 0.747, 20.988], [4.429, 2.734, 14.306], [9.292, 4.114, 17.169], [6.103, 9.893, 17.376], [1.34, 5.585, 17.059], [7.522, 7.739, 17.182], [10.135, 9.092, 12.808], [10.561, 0.033, 15.105], [-0.038, 6.616, 14.652], [1.809, 9.223, 17.431], [4.42, 8.092, 14.907], [-0.118, 7.709, 17.447], [10.496, 2.058, 16.765], [8.019, 6.441, 9.861], [6.284, 0.526, 13.505], [4.026, 4.682, 17.725], [1.575, 3.411, 15.827], [2.248, 3.951, 13.758], [6.3, 9.51, 15.131], [2.59, 6.419, 14.894]]}, "run_times": ["melt and quench of 2 cells with the learned potential PET-MAD, 64 runs (168 atoms): 3,206 to 5,577 s each on 4 vCPUs (AMD EPYC, Intel Xeon).", "r²SCAN relaxation, 128 runs (168 atoms): 98 to 1,326 s each on 16 vCPUs (AMD EPYC, Intel Xeon).", "HSE06 single point, 4 runs (168 atoms): 426 to 1,154 s each on 16 vCPUs (AMD EPYC, Intel Xeon)."]}